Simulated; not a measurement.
{"film": "amorphous In–Ga oxide (In:Ga = 1:5)", "defect": "one H in an oxygen vacancy", "method": "Plane-wave PAW DFT in VASP 6.6.1, with the potentials In_d, Ga_d_GW, Zn, O and H, at 450 eV, in a periodic amorphous cell of about 72 metal atoms, made self-consistent at the one k-point (¼, ¼, ¼). Each run begins with a rough one in PBEsol, which in a charged cell gives a BRMIX warning, as it starts from neutral atoms. Every run is a single point at a structure that r²SCAN relaxed in our DFT code, in a cell that a learned potential had quenched. A defect's structure is a minimum from a search about one site. It needn't be the lowest there, nor its charge the stable one. The cell has one defect for about 100 O, and a uniform background cancels any charge. Its O are matched to the perfect film's by the least movement, which also names any vacant site, and a distance from the defect is from the nearest of that site and its H. r²SCAN and LAK are meta-GGAs, and HSE06 is a screened hybrid. A hyperfine coupling, as ESR or ENDOR sees it, is between the cell's one unpaired electron and a nucleus, with the atoms at rest, scalar relativity and no spin–orbit coupling. It has an isotropic (Fermi contact) part and a dipolar one, and its principal values include both. The core's polarisation is included for O, and left out for the metals. The nuclear g-factors are 5.586 for ¹H, −0.758 for ¹⁷O, 1.231 for ¹¹⁵In, 1.344 for ⁶⁹Ga and 0.350 for ⁶⁷Zn, from PySCF's table. An atom's spin is that within its own sphere, so the atoms' spins add up to less than one, and H's small sphere holds only about 37% of a neutral H atom's. The spread is the share of the atoms over which the spin lies, by the participation ratio of their spins' sizes. The pattern's standard deviation is that in field of all the ESR lines together, resolved splittings included, from the couplings of all the cell's In, Ga and H, taken as those isotopes, over all directions, at a g of 2 and in a much greater field. It isn't one line's width, and where one nucleus gives most of it, ESR may see separate lines. In, Ga and Zn count as bonded to O within 2.65, 2.35 and 2.5 Å, and to H within 2.45, 2.2 and 2.25, and H to O within 1.3.", "film's_making": "The film is modelled by 8 cubic, periodic and stoichiometric cells of 180 atoms, with no surface and no hydrogen of their own. A learned potential cooled each from a melt, at 10 K/ps from 1,900 to 700 K, at no pressure. r²SCAN relaxed the cells to zero pressure, though a cube keeps a shear stress of about 1 GPa, and aged them: it put a vacancy (neutral, and +2) or a proton at each O, or a hydride beside each metal atom, relaxed, undid that and relaxed again, and kept any form that was over 0.04 eV lower with no O–O or metal–metal bond. A wider search can still find lower ones. A sputtered or ALD film isn't made so, and its structure may differ.", "known_errors": "Such a form is almost never the stable one, and many sites have none. Of about 2,100, 99% lay over the mean of the two neighbouring charges in HSE06, and a neutral H atom by 1.7 to 3.2 eV. In eight small radicals in r²SCAN, each element's largest principal values were on average within 3% of those of PySCF with all electrons. In another, whose spin lies in a p orbital of O, r²SCAN's isotropic part there was 50% too large, and HSE06's 4%. At a Zn with spin in its d shell, the core's term that is left out can exceed the isotropic coupling. In six defects' cells in r²SCAN, four k-points moved the largest isotropic coupling by at most 3%, though in three the gap closed, so a larger cell, which wasn't tried, might not hold the electron so. LAK's and HSE06's values are at r²SCAN's structure, and would differ at their own. No second code has repeated a film.", "lab_check": "Against the largest principal values at ten nuclei, of interstitial Zn in ZnSe, H in CaF₂, muonium in MgO and the radicals ZnH, GaO and InO, HSE06's median miss was 5%, with eight within 30%, which passes our bars of 15% and three quarters. r²SCAN's was 5%, and LAK's 6%. But the only Ga and In among them, in GaO and InO, were 46 and 68% too small in HSE06, 30 and 44% in r²SCAN, and 10 and 12% in LAK. We found no measured coupling of a vacancy, or in a film.", "series": "Hyperfine couplings: single H atoms in oxygen vacancies in amorphous In–Ga oxide (In:Ga = 1:5)", "cell": {"name": "cell 6, site 101", "atoms_with_no_defect": "In12 Ga60 O108", "side_Å": 13.13, "film's_density_g/cm³": 5.5}, "charge": "0", "hydrogen_is": "a hydroxyl", "metals_about_the_vacant_site_in_the_perfect_film": "InGa2", "atoms_within_4_Å_of_the_defect_or_described_below,_by_their_numbers_in_this_cell,_xyz_in_Å": "the vacant site: 1.95 -1.85 -1.45; H 179: 0.00 0.00 0.00; O 108: 0.03 -0.52 -0.83; Ga 24: 0.73 -2.30 -0.62; Ga 26: 3.21 -2.32 -0.70; Ga 34: 0.95 0.11 1.91; O 75: -2.20 0.88 0.52; O 165: 4.53 -1.36 -1.63; O 162: 0.21 -1.45 -3.40; In 9: 0.57 0.55 -2.59; O 91: 1.02 2.25 -1.11; Ga 71: -2.33 0.76 -1.34; O 81: 3.84 -4.08 -0.93; Ga 56: 4.03 -0.67 -3.23; O 87: 2.48 0.37 -3.42; O 136: 2.50 1.13 1.26; O 132: 0.70 -2.68 1.21; O 128: 3.53 -1.98 1.12; O 145: -1.14 1.65 -2.37; O 83: 1.63 -4.18 -3.53; O 142: -0.92 -3.10 -0.95; O 138: 3.62 -2.15 -4.27; In 1: 1.57 -2.22 -4.78; Ga 58: 2.02 2.69 0.34; O 144: -2.48 -0.95 -2.13; O 121: 0.30 1.21 3.25; Ga 41: -2.57 -2.26 -0.80; O 86: 1.61 -1.11 3.12; In 11: 3.41 -4.99 -2.74; Ga 47: -0.41 3.35 -1.77; O 73: -3.50 -1.56 0.57; Ga 55: -2.70 2.74 0.74; O 130: -1.69 -1.97 2.95; In 4: 1.39 -0.12 4.85; Ga 50: 3.69 1.51 2.61", "electrons": "three more than O²⁻, OH⁻, H⁻ and H₂ need", "spin's_spread": {"r²SCAN": 0.021, "LAK": 0.021, "HSE06": 0.018}, "atom_with_the_most_spin_in_its_sphere": {"r²SCAN": "Ga 34", "LAK": "Ga 34", "HSE06": "Ga 34"}, "nuclei,_which_are_any_H_and_the_atoms_with_the_most_spin_or_contact_density": [{"nucleus": "¹H of atom 179", "neighbours_(and_how_many_O_each_metal_has)": "nearest O at 0.982 and 2.42 Å; its O has Ga at 1.92 Å (3 O), In at 2.13 Å (6 O)", "spin_in_s,_p_and_d": {"r²SCAN": "-0.005 0.015 0.000", "LAK": "-0.007 0.017 0.000", "HSE06": "-0.005 0.014 0.000"}, "isotropic_coupling_MHz": {"r²SCAN": -24.0, "LAK": -30.2, "HSE06": -26.1}, "principal_values_MHz": {"r²SCAN": [19.8, -42.6, -49.3], "LAK": [16.6, -50.0, -57.2], "HSE06": [17.5, -44.6, -51.3]}}, {"nucleus": "⁶⁹Ga of atom 34", "neighbours": "O at 1.84, 1.85 and 1.97 Å; nearest metal In at 2.99 Å", "from_the_defect_Å": 2.13, "in_the_perfect_film": "O at 1.78, 1.85, 1.87 and 1.95 Å; nearest metal Ga at 3.17 Å", "moved_from_there_Å": 0.22, "spin_in_s,_p_and_d": {"r²SCAN": "0.191 0.146 -0.003", "LAK": "0.198 0.143 -0.005", "HSE06": "0.201 0.148 0.000"}, "isotropic_coupling_MHz": {"r²SCAN": 3752, "LAK": 3954, "HSE06": 3902}, "principal_values_MHz": {"r²SCAN": [3665, 3666, 3925], "LAK": [3861, 3864, 4136], "HSE06": [3811, 3812, 4082]}}, {"nucleus": "¹⁷O of atom 108", "neighbours_(and_how_many_O_each_metal_has)": "Ga at 1.92 Å (3 O), In at 2.13 Å (6 O); H at 0.982 Å", "from_the_defect_Å": 0.98, "in_the_perfect_film": "Ga at 1.85 Å (4 O), Ga at 1.86 Å (4 O), In at 2.18 Å (6 O)", "moved_from_there_Å": 0.92, "spin_in_s,_p_and_d": {"r²SCAN": "0.006 0.062 0.000", "LAK": "0.006 0.069 0.000", "HSE06": "0.006 0.060 0.000"}, "isotropic_coupling_MHz": {"r²SCAN": -51.0, "LAK": -52.5, "HSE06": -53.0}, "principal_values_MHz": {"r²SCAN": [-37.6, -37.7, -77.5], "LAK": [-38.8, -39.2, -79.7], "HSE06": [-39.9, -40.0, -79.2]}}, {"nucleus": "¹⁷O of atom 121", "neighbours_(and_how_many_O_each_metal_has)": "Ga at 1.82 Å (4 O), Ga at 1.85 Å (3 O), In at 2.35 Å (5 O)", "from_the_defect_Å": 3.48, "in_the_perfect_film": "Ga at 1.78 Å (4 O), Ga at 1.78 Å (4 O)", "moved_from_there_Å": 0.75, "spin_in_s,_p_and_d": {"r²SCAN": "0.006 0.054 0.000", "LAK": "0.006 0.058 0.000", "HSE06": "0.006 0.054 0.000"}, "isotropic_coupling_MHz": {"r²SCAN": -54.2, "LAK": -55.4, "HSE06": -54.1}, "principal_values_MHz": {"r²SCAN": [-42.2, -43.1, -77.1], "LAK": [-43.8, -44.5, -77.8], "HSE06": [-42.0, -42.9, -77.5]}}, {"nucleus": "⁶⁹Ga of atom 50", "neighbours": "O at 1.84, 1.84, 1.85 and 1.87 Å; nearest metal Ga at 3.06 Å", "from_the_defect_Å": 4.77, "in_the_perfect_film": "O at 1.84, 1.85, 1.86 and 1.88 Å; nearest metal Ga at 3.05 Å", "moved_from_there_Å": 0.13, "spin_in_s,_p_and_d": {"r²SCAN": "0.007 0.003 0.001", "LAK": "0.007 0.003 0.001", "HSE06": "0.006 0.003 0.001"}, "isotropic_coupling_MHz": {"r²SCAN": 146, "LAK": 133, "HSE06": 125}, "principal_values_MHz": {"r²SCAN": [143, 144, 151], "LAK": [130, 131, 139], "HSE06": [122, 123, 130]}}, {"nucleus": "¹¹⁵In of atom 4", "neighbours": "O at 2.01, 2.05, 2.12, 2.14 and 2.35 Å; nearest metal Ga at 2.99 Å", "from_the_defect_Å": 5.05, "in_the_perfect_film": "O at 2.07, 2.09, 2.10, 2.18 and 2.29 Å; nearest metal Ga at 3.24 Å", "moved_from_there_Å": 0.74, "spin_in_s,_p_and_d": {"r²SCAN": "0.009 0.000 0.002", "LAK": "0.008 -0.001 0.002", "HSE06": "0.008 0.000 0.002"}, "isotropic_coupling_MHz": {"r²SCAN": 271, "LAK": 220, "HSE06": 228}, "principal_values_MHz": {"r²SCAN": [269, 271, 272], "LAK": [218, 220, 222], "HSE06": [227, 229, 229]}}, {"nucleus": "¹¹⁵In of atom 9", "neighbours": "O at 2.05, 2.09, 2.13, 2.18, 2.30 and 2.36 Å; nearest metal Ga at 2.99 Å", "from_the_defect_Å": 2.71, "in_the_perfect_film": "O at 2.11, 2.12, 2.18, 2.22, 2.23 and 2.43 Å; nearest metal Ga at 2.94 Å", "moved_from_there_Å": 0.74, "spin_in_s,_p_and_d": {"r²SCAN": "0.002 0.000 0.001", "LAK": "0.001 0.000 0.001", "HSE06": "0.002 0.001 0.001"}, "isotropic_coupling_MHz": {"r²SCAN": 50.2, "LAK": 38.4, "HSE06": 44.2}, "principal_values_MHz": {"r²SCAN": [48.7, 49.3, 52.6], "LAK": [36.9, 37.5, 41.0], "HSE06": [42.7, 43.1, 46.8]}}], "ESR_pattern's_standard_deviation_mT": {"whole": {"r²SCAN": 152.8, "LAK": 159.8, "HSE06": 157.9}, "without_the_nucleus_that_adds_most": {"r²SCAN": 29.4, "LAK": 23.9, "HSE06": 24.7}}, "run_times": ["r²SCAN single point with spin, and hyperfine couplings, in VASP (180 atoms): 2,321 s on 16 vCPUs (AMD EPYC).", "LAK single point with spin, and hyperfine couplings, in VASP (180 atoms): 2,599 s on 16 vCPUs (AMD EPYC).", "HSE06 single point with spin, and hyperfine couplings, in VASP (180 atoms): 3,807 s on 32 vCPUs (AMD EPYC)."]}